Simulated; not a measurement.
{"step": "RhCl(CO)2* + Si* → Rh(CO)2* + SiCl*", "covered_by": "Si*, 20 in the cell, or 12.6 a nm²", "face": "MnP-type RhSi(011)", "about": "Part of a network of reactions for the thermal atomic layer deposition of RhSi on itself. The slab was cut from the crystal at rev-vdW-DF2's lattice (a = 5.570, b = 3.107, c = 6.393 Å), and is 7.0 Å thick, with its lowest 50% of atoms held and Si outermost. In rev-vdW-DF2 it had the lowest surface energy of 38 endings of 9 low-index faces that aren't polar, each in its smallest cell, at chemical potentials midway between those of the film's equilibria with its two neighbouring solids. In rev-vdW-DF2's tests of this slab with Cl, CO and an adatom, a finer k-mesh than the energies' moved an energy of adsorption by up to 0.02 eV (1.2%), and more held layers by 0.05 eV (3.8%), where the percentages are of those energies' mean size. The film is taken to be this form of the crystal, though it may grow in another, or be amorphous.", "method": "Plane-wave PAW DFT in our DFT code. rev-vdW-DF2 made the structures and vibrations, from starts that learned potentials proposed, and r²SCAN+rVV10, optB88-vdW and RPBE are single points on those structures. optB88-vdW is close kin to rev-vdW-DF2, so their agreement shows little. RPBE has no dispersion, so it binds large fragments too weakly, to the slab and to each other. A star marks what is adsorbed. Energies are electronic, with no zero-point energy unless they say so. PET-MAD ran with D3 dispersion. The slab is Rh48Si48, with its lowest 48 atoms held, in a cell of 1.58 nm² by 25 Å, with a dipole correction. Its k-mesh is 2×2 shifted for structures and 2×2 shifted for energies, which are extrapolated from a Gaussian smearing of 0.2 eV. Each energy had a search for lower electronic states. rev-vdW-DF2's also tested for a magnet, and the other methods have spin only where it found one. In a bond or a structure the slab's atoms are marked (s) and the layer's (l), and z is from the slab's highest atom under the layer alone. Atoms count as bonded within 1.22 times the sum of their covalent radii plus 0.1 Å, and hollows of different stacking aren't told apart. Wavenumbers are with the slab held still, so by the reduced mass the stretch of a bond to one of its atoms is too low, by up to about half where that atom is much the lighter. The layer is held still too, so the stretch of a heavy atom's bond to one of its light atoms can be several times too low. The layer serves as the surface. Its atoms stay near their places in the lowest arrangement found in which all touch the slab, and none of the slab's moves by over about 1.8 Å. Each energy is taken against that layer alone. Whatever the equation names is added to the whole layer. Whether such a layer would form, or last at a process's temperature, isn't tested here. Each reactant and product is at its lowest found, in a cell of its own with the whole layer.", "the_layer_alone_in_rev-vdW-DF2": {"copies_by_their_bonds": {"Si to 2 Rh and 1 Si": 8, "Si to 1 Rh and 1 Si": 7, "Si to 1 Si": 3, "Si to 2 Rh": 1, "Si to 1 Rh and 2 Si": 1}, "contacts_of_bonding_length_between_copies": {"Si–Si": 27}}, "search": "The learned potential PET-MAD began 18 scans and 40 guesses with the bonds half made, and refined the lowest. DFT tried 1 of its lowest paths, and a lower one may exist. Moves between sites are taken to be faster than the step.", "known_errors": ["Against 15 barriers of small molecules on Ru, Rh, Ir and NiAl, derived from measurements (three are those of functionals that match molecular beams, one of them RPBE), the mean absolute error was 0.41 eV (46% of the mean size) in rev-vdW-DF2, 0.50 (55%) in r²SCAN+rVV10, 0.35 (39%) in optB88-vdW and 0.16 (18%) in RPBE. On average rev-vdW-DF2 put the 7 from the gas 0.56 eV (77%) too low, the 5 splittings on the surface 0.29 eV (31%) too low and the 3 recombinations 0.28 eV (22%) too high. In rev-vdW-DF2, 29 differences between them of over 0.2 eV (0.87 on average) were 58% off, and 86% had the right sign. So rev-vdW-DF2 missed our pass mark (0.2 eV and 25%, with differences under 50% off and 85% right in sign). RPBE met it. Trends between faces are barely tested. No measured case had a halogen, a precursor or a large ligand, or was on Mo or a silicide.", "In all 26 whole reactions that were checked against tabulated enthalpies (of metal halides, carbonyls and RuO₄), all four methods put the way from the gaseous precursor to the film too far uphill, by a mean 1.6 to 1.9 eV a molecule (47% to 57% of the mean size). Their spread doesn't show this error, and how it's shared among the steps is unknown.", "That check is of clean faces. Among spectators only two values were checked, water's binding among O on Ru and CO's barrier to burning among O on Rh (with 0.44 of a layer, against the measured 0.5), and the mean absolute error was 0.18 eV (20% of the mean size) in rev-vdW-DF2, 0.33 (37%) in r²SCAN+rVV10, 0.18 (21%) in optB88-vdW and 0.27 (30%) in RPBE. These are too few for a pass.", "A lower arrangement may exist. A fragment that is no step's reactant has seldom had such a start.", "Of 161 random states and tops on covered faces, a search twice as long from another seed found one lower by over 0.1 eV for 29 (18%), by 1.12 eV at most, and only a higher one for 25. It found one for 1 of the 2 that had none.", "In 14 random cases with no spin in the narrower cells, VASP's r²SCAN+rVV10 gave the saddles' heights over their two ends within 0.008 eV of this program's on average (1.0% of their mean size), and 0.04 eV at worst."], "outcome": "The top is a saddle that was converged on DFT's forces, with a negative curvature along its mode. DFT relaxations from its two sides gave the structures before and after it. Those could stop at 0.05 eV/Å, so either may be a shelf and no true minimum.", "top_above_the_reactants_eV": {"covered": {"rev-vdW-DF2": 0.52, "r²SCAN+rVV10": 0.7, "optB88-vdW": 0.42, "RPBE": 0.47, "range": "0.28 eV, 53% of their mean size (0.28 eV without RPBE)"}, "clean": {"rev-vdW-DF2": 0.82, "r²SCAN+rVV10": 0.92, "optB88-vdW": 0.73, "RPBE": 0.52}}, "rise_of_the_top_from_the_clean_face_eV": {"rev-vdW-DF2": 0.59, "r²SCAN+rVV10": 0.38, "optB88-vdW": 0.56, "RPBE": 0.58, "range": "0.21 eV, 40% of their mean size (0.21 eV without RPBE)", "signs": "agree"}, "rates": {"about": "By transition-state theory, at kT/h over the highest in free energy of the top and the two sides, with no tunnelling, diffusion or count of equivalent paths. Where two fragments meet, a constant is per site, and is to be multiplied by both coverages. The adsorbate's atoms vibrate harmonically on a rigid slab, with imaginary modes and those under 50 cm⁻¹ raised to that, which understates the entropy of what is loosely bound. They leave out the layer's own vibrations and the entropy of its arrangements. The products apart have no energy here, so no rise to them is counted.", "°C": [200, 300, 400], "forward": {"rev-vdW-DF2_zero_point_change_to_the_top_eV": -0.01, "rev-vdW-DF2_prefactor_over_the_top_at_300_°C_per_s": "5.0e+12", "log10_rate_constant_per_s": {"rev-vdW-DF2": [7.3, 8.2, 8.9], "r²SCAN+rVV10": [5.3, 6.6, 7.6], "optB88-vdW": [8.3, 9.1, 9.7], "RPBE": [7.8, 8.7, 9.3], "range": [3.0, 2.5, 2.1], "range_without_RPBE": [3.0, 2.5, 2.1]}}}, "in_rev-vdW-DF2": {"apart": {"RhCl(CO)2*": "Rh to 3 Si; Cl to 1 Si", "Si*": "Si to 4 Si"}, "along_the_path": {"before": {"eV_against_the_top_on_the_structures_mesh": -0.22, "parting_Rh1–Cl6_Å": 2.49, "forming_Cl6–Si7_Å": 3.21, "bonded": "Rh to 3 Si; Si to 4 Si"}, "top": {"eV_against_the_top_on_the_structures_mesh": 0.0, "parting_Rh1–Cl6_Å": 2.85, "forming_Cl6–Si7_Å": 2.35, "bonded": "Rh to 3 Si; Si to 4 Si"}, "after": {"eV_against_the_top_on_the_structures_mesh": -0.85, "parting_Rh1–Cl6_Å": 4.79, "forming_Cl6–Si7_Å": 2.1, "bonded": "Rh to 3 Si; Si to 4 Si"}}, "at_the_top": {"bonds_to_the_slab_Å": {"Rh1–Si(l)": [2.38, 2.38, 2.46], "Si7–Si(l)": [2.35, 2.4, 2.4], "Si7–Si(s)": [2.7]}, "own_bonds_Å": {"Rh1–C2": 1.93, "C2–O3": 1.15, "Rh1–C4": 1.98, "C4–O5": 1.15, "Cl6–Si7": 2.35}, "bader_charge_e": -0.64, "bader_charges_e": {"Rh1": -0.2, "C2": 0.99, "O3": -1.11, "C4": 0.98, "O5": -1.11, "Cl6": -0.6, "Si7": 0.41}, "work_function_eV": {"the_layer_alone": 4.66, "with_it": 4.87}, "wavenumbers_cm-1": "94i 40 54 62 71 77 105 136 147 170 248 289 315 325 347 374 396 417 430 2005 2031", "structure_Å": "Rh1 0.00 0.00 2.89; C2 0.49 -1.55 3.93; O3 0.81 -2.49 4.51; C4 -1.54 0.71 3.91; O5 -2.34 1.14 4.60; Cl6 1.92 1.53 4.34; Si7 3.35 1.60 2.47; Si(l) -0.90 -1.26 1.08; Si(l) 0.14 1.59 1.01; Si(l) 1.97 -0.06 1.55; Si(s) 3.71 1.86 -0.19; Si(l) 5.20 0.59 1.32; Si(l) 3.04 3.74 1.44"}}, "notes": ["The equation's Si* is a further atom on the whole layer, which is often bound more weakly than the layer's own, and its coverage isn't the layer's. Handing the same piece to the layer's own atoms is another step, the plain splitting."], "doubts": ["Some of these results are doubtful; see the notes after them."], "notes_on_the_results": {"doubts": ["RhCl(CO)2* moves an atom of the slab or the layer by 1.34 Å, so it doesn't simply lie on the face as that was cut.", "In rev-vdW-DF2 1 of 5 starts of RhCl(CO)2* didn't stay as they were. The lowest of those became Rh(CO)2* + Cl*, 0.06 eV above the given state, which may be short-lived.", "On PET-MAD 23 of 112 starts of RhCl(CO)2* broke up, so it may split as it lands. Its state is only the lowest that stayed whole.", "On PET-MAD 30 of 112 starts of RhCl(CO)2* on the clean face broke up, so it may split as it lands. Its state is only the lowest that stayed whole.", "Si* moves an atom of the slab or the layer by 1.24 Å, so it doesn't simply lie on the face as that was cut."]}, "run_times": ["a search for a fragment's layers with the learned potential PET-MAD (132 atoms): 6,828 s on 16 vCPUs (AMD EPYC).", "anneals by molecular dynamics, and relaxations with a learned potential, and not DFT (116 atoms): 104 s on one shared H100.", "relaxations with a learned potential, and not DFT (116 atoms): 1 s on one shared H100.", "rev-vdW-DF2 relaxation of a slab in our DFT code, 5 runs (116 atoms): 104 to 206 s each on 16 vCPUs (AMD EPYC, Intel Xeon).", "rev-vdW-DF2 single point on a slab in our DFT code, with a search for lower electronic states, 4 runs (116 to 123 atoms): 42 to 1,033 s each on 16 vCPUs (AMD EPYC, Intel Xeon).", "a search for a fragment's poses with the learned potential PET-MAD (122 atoms): 1,352 s on 16 vCPUs (AMD EPYC).", "a search for a step's saddles with the learned potential PET-MAD (123 atoms): 3,791 s on 16 vCPUs (Intel Xeon).", "rev-vdW-DF2 search for a saddle and its ends in our DFT code, with the learned potential PET-MAD choosing the steps (123 atoms): 1,450 s on 16 vCPUs (Intel Xeon).", "r²SCAN+rVV10 single point on a slab in our DFT code, with a search for lower electronic states, 2 runs (116 to 123 atoms): 243 to 249 s each on 16 vCPUs (AMD EPYC, Intel Xeon).", "optB88-vdW single point on a slab in our DFT code, with a search for lower electronic states, 2 runs (116 to 123 atoms): 49 to 178 s each on 16 vCPUs (AMD EPYC, Intel Xeon).", "RPBE single point on a slab in our DFT code, with a search for lower electronic states, 2 runs (116 to 123 atoms): 31 to 36 s each on 16 vCPUs (AMD EPYC).", "rev-vdW-DF2 force constants of an adsorbate by finite differences in our DFT code, 2 runs (123 atoms): 364 to 788 s each on 16 vCPUs (AMD EPYC)."]}